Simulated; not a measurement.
{"formula": "Sr2MnNbO6", "space_group": "I4/m", "property": "magnetocrystalline anisotropy and orbital moments", "method": {"name": "r²SCAN with spin–orbit coupling, by second variation with a local stand-in for r²SCAN's exchange–correlation kernel in the spins' response", "program": "dft", "known_error": "Our tests hardly cover such a crystal, and so don't give its error."}, "notes": ["These values belong to the calculated collinear order, which may well not be the real one, and another order would have others.", "Orbital moments are means over a site's atoms, within atomic spheres, in second variation, and positive where parallel to the atom's spin.", "None of the insulators with first-row d³ or high-spin d⁵ ions that we set against measurement had a measured anisotropy over 0.3 meV per magnetic atom. Where the calculated one was larger, PBE and r²SCAN have differed by as much as a factor of two or three.", "The finest k-mesh has 480 points, with 141 empty bands and a smearing of 0.05 eV.", "The anisotropy is for 0 K, and includes the dipolar energy. We haven't tested the orbital moments against measurements.", "An element's sites are numbered as they come in the structure.", "The remaining notes are on the crystal's structure and ground state.", "In our tests on oxides, the gap in r²SCAN with a U missed measured ones by 0.5 eV on average, and was about as often too wide as too narrow.", "r²SCAN+U can choose the wrong magnetic order, or give one to a crystal that really has none."], "caution": "Some of these results are doubtful; see the notes after them.", "values": {"anisotropy_constant_MJ_per_m3": 1.06, "anisotropy_energy_meV_per_magnetic_atom": 0.82, "easy_axis": "c", "direction_is_clear_of_the_known_error": null, "orbital_moments_μB": {"spins along c": {"Mn": -0.026}, "spins along [4 −1 0]": {"Mn": -0.005}}}, "structure": {"cell": {"a": 5.46, "c": 8.385}, "sites": [["Sr", "4d", 0, 0.5, 0.25], ["Mn", "2a", 0, 0, 0], ["Nb", "2b", 0, 0, 0.5], ["O", "4e", 0, 0, 0.2651], ["O", "8h", 0.2053, 0.2864, 0]], "relaxed_in": "r²SCAN+U (U = 1.7 eV on Mn)", "starting_structure": "a calculated one from the Open Quantum Materials Database"}, "ground_state": {"method": "r²SCAN+U", "program": "dft", "energy_above_hull_meV_per_atom": 0, "magnetic_order": "antiferromagnetic"}, "notes_on_the_results": {"notes": ["In the calculated order, spins are opposed in all of the Mn–Mn pairs at 5.46 Å and in half at 5.70 Å. The real crystal's pattern can be another.", "These values may be far off, even in sign, since it is an insulator whose Mn has 4 of one spin's d orbitals, and none of the other's, over 80% full.", "Spin–orbit coupling is added to the collinear state by second variation. In r²SCAN the spin moments within atomic spheres are Mn ±3.23, O1 ±0.06 μB. This calculation leaves out the U, so its moments and gap differ from the ground state's. Without spin–orbit coupling, and on a rough k-mesh, the gap is about 0.5 eV.", "The easiest direction comes out as c. Spins along [4 −1 0] cost 0.82 meV per magnetic atom more, and along [140], the hardest, 0.83. The barrier between the first two is K = 1.06 MJ/m³.", "In meV per magnetic atom, the energy along [4 −1 0] less that along c is made of +0.81 from spin–orbit coupling in second variation and +0.01 from the dipolar fields of every atom's moment, an anion's too (without a sample's shape). Half the change in each element's spin–orbit energy is Sr +0.00, Mn +0.80, Nb +0.05, O −0.03. That splits what two elements cause together equally between them, and would add up to the first part if second order were exact.", "The remaining notes are on the crystal's structure and ground state.", "The crystal's relaxation began in space group P-1 with 10 atoms in the primitive cell, and ended within 0.03 Å of the higher symmetry of space group I4/m.", "In rougher runs, whose k-points may differ, another magnetic order lies only 1.2 meV per Mn above the one that is given, and has a gap in r²SCAN+U that is about 0.7 eV wider."]}, "run_times": {"this_property": ["r²SCAN single point with force-theorem magnetic anisotropy, 2 runs (20 atoms, 60 k-points, spin-polarised): 60 s and 3.4 min (480-point k-mesh for the non-self-consistent bands) on 16 vCPUs (AMD EPYC).", "pymatgen, Ewald sums of magnetic dipoles: 2 s on 4 vCPUs (AMD EPYC).", "Together these used 71 vCPU-minutes."]}}